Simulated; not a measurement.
{"material": "amorphous SiO₂/largely crystalline HfO₂ with an oxide layer of 75% Tb and 25% P", "family": "dipole layers between amorphous silica and largely crystalline hafnia", "design": {"dopant": "Tb", "codopant": "P", "share": 25}, "added_cations_1e14_per_cm2": {"P": 1.81, "Tb": 5.44}, "method": "Learned potentials made this structure. NEP89 quenched the two films, and PET-MAD relaxed them, and then, with every mass set to 25 u, melted the middle of the stack at 5000 K, held it at 3200 K for 4.5 ps, cooled it to 1400 K in 9 ps and then to 100 K, and relaxed it. r²SCAN in our DFT code at 500 eV (PAW, Γ point, dipole correction) then relaxed it for up to 12 steps, towards 0.12 eV/Å. Atoms tagged 0 stayed where the potentials put them, and those tagged 2 moved as one body. The undoped stacks' and crystalline oxides' values were calculated beforehand in our DFT code, with the same PAW files. A threshold shift is the vacuum step of a blank, which is the same stack with a layer of HfO₂, less this stack's. The learned potential is poor for open 4f shells, so it melted Y in place of Tb, and only the DFT relaxation tells the two apart. There Tb is trivalent, with its 4f electrons held in the core, so their levels are left out of the gap. In trials with P alone, no chain of bonds joined the silica to the hafnia in 3 of 16 cells. The shift of such a cell is that of two separate faces with the oxide between them, and not of a bonded gate stack.", "check_against_measurements": "This method missed its check: for six elements, differences between mean shifts were 0.32 V off, where 0.25 was allowed and predicting no change gives 0.44. That supports a large change's direction, and not its size. The other quantities are unchecked. No measured shift was compared for P. No measured shift was compared for Tb.", "limits": "There is no silicon channel, gate metal or fixed charge, and the layer was put at the interface by hand. The potentials have no explicit long-range electrostatics. PET-MAD's energies favour large dipoles more than r²SCAN's do, so it probably exaggerates differences between layers. The slab's free faces can set its gap. The melt's height is fixed by an assumed volume for each oxide, which the added thickness mostly repeats.", "note": "This is one small glass. Its step scatters from glass to glass by 0.6 to 1.2 V, depending on the layer, so only the mean of many is a prediction. A state's shares are as our DFT code divides it among the atoms, and another division would give other shares.", "caution": "Some of these results are doubtful; see the notes after them.", "zero_of_the_shifts": "The blank only adds HfO₂ to HfO₂, which should shift nothing, yet its vacuum step lies 0.26 ± 0.05 V from that of the stack with no layer, for an unknown cause. So the zero of these shifts is unsure by about that much, and those from the blank were mostly more negative than the measured ones.", "threshold_shift_of_all_cells_V": {"mean": -0.314, "standard_error": 0.079, "cells": 126, "mean_from_the_stack_with_no_layer": -0.048}, "r2SCAN": {"vacuum_step_hafnia_less_silica_eV": 0.066, "slab_gap_eV": 2.323, "highest_filled_state_shares": {"O": 0.96, "Si": 0.0, "Hf": 0.02, "Tb": 0.02, "P": 0.01}, "lowest_empty_state_shares": {"O": 0.48, "Si": 0.52, "Hf": 0.0, "Tb": 0.0, "P": 0.0}, "threshold_shift_V": -1.435, "largest_force_left_eV_per_angstrom": 0.306, "dopants": {"P": {"effective_coordination_number": 3.92, "oxygen_bond_angstrom": 1.543, "share_of_its_oxygens_on_Si": 0.25, "share_of_its_oxygens_on_Hf": 0.25}, "Tb": {"effective_coordination_number": 5.81, "oxygen_bond_angstrom": 2.301, "share_of_its_oxygens_on_Si": 0.22, "share_of_its_oxygens_on_Hf": 0.63}}, "Si_O_Si_bridges": 44, "oxygens_on_one_Si": 7, "O_O_bonds": 0}, "structure_from_the_learned_potentials": {"cell_angstrom": [10.5, 10.5, 29.0], "elements": "O O Si O O O O Si Si O O Si O O O Si O O Si Si Si O O Si O O O Si O O Si Si O O O O O Si Si O O O Si Si O O Si O O Si O O O O O O O O O Si O Si Si O O O O Si Si O O Si Hf O O O Hf Hf O O O Hf O Hf O Hf Hf O O Hf Hf O O O O Hf O O O O Hf Hf O Hf Hf O O O O O O O O O Hf Hf Hf Hf O O O O O Hf O O Hf O O O O Hf O O O Hf Hf O O O Hf O O O O O Tb Tb P Tb O O P O Tb O O Tb O Tb O O O O O O", "tags": "1000101110101100011011011111001100111011010100010001010111100101000010001122121211112122222221222112121221121122111212221221111111121222112212211111111111111111111111", "positions_angstrom": [[9.618, 2.882, 10.255], [0.514, 7.755, 7.882], [7.578, 5.099, 5.92], [5.448, 2.96, 7.274], [10.273, 0.667, 11.318], [6.96, 9.418, 5.703], [8.256, 7.482, 11.248], [8.526, 3.494, 11.337], [2.569, 0.593, 9.264], [1.35, 4.02, 5.336], [1.388, 9.765, 12.708], [0.034, 3.964, 6.32], [1.258, 1.526, 9.324], [3.932, 9.1, 12.626], [3.249, 5.728, 5.566], [6.077, 6.374, 8.174], [7.47, 6.648, 5.346], [9.712, 6.242, 9.458], [10.231, 1.447, 9.878], [3.808, 7.034, 6.33], [5.724, 3.302, 10.7], [8.17, 2.624, 12.61], [5.039, 7.69, 5.501], [6.666, 7.568, 10.893], [0.478, 6.653, 11.682], [6.382, 9.231, 10.299], [7.222, 3.691, 10.347], [4.693, 5.699, 12.512], [6.71, 7.757, 7.607], [0.316, 5.029, 7.512], [6.27, 0.19, 9.626], [2.632, 9.434, 11.743], [4.504, 6.445, 7.704], [2.979, 3.756, 7.407], [1.423, 1.774, 13.348], [3.01, 0.182, 10.762], [8.996, 4.994, 11.742], [4.164, 3.02, 8.231], [9.487, 6.365, 11.055], [9.761, 0.363, 14.002], [4.05, 3.232, 5.083], [1.839, 6.008, 9.498], [5.555, 2.891, 5.668], [0.362, 0.518, 12.869], [9.461, 0.794, 8.514], [3.743, 1.508, 8.64], [9.966, 0.881, 6.985], [5.901, 1.506, 10.442], [0.534, 10.145, 6.672], [2.902, 4.169, 5.816], [2.411, 9.718, 8.411], [6.27, 6.495, 9.744], [6.595, 4.036, 5.156], [4.621, 5.763, 14.111], [0.008, 2.388, 6.708], [6.031, 0.268, 13.11], [5.703, 6.983, 12.06], [5.261, 4.186, 12.002], [2.372, 8.173, 10.801], [0.559, 6.25, 8.522], [9.084, 4.483, 5.754], [4.757, 10.038, 13.659], [1.488, 8.949, 7.326], [4.615, 3.728, 9.604], [8.576, 0.774, 6.174], [6.12, 1.372, 5.493], [6.996, 5.216, 7.455], [7.029, 0.372, 6.429], [1.984, 6.62, 11.016], [2.605, 8.134, 6.44], [6.599, 0.377, 8.053], [6.583, 7.89, 5.983], [9.538, 0.232, 16.231], [9.013, 2.18, 15.824], [6.503, 5.533, 23.909], [1.584, 0.285, 22.103], [4.34, 3.743, 19.802], [2.695, 9.032, 22.385], [8.203, 3.73, 18.262], [9.36, 3.784, 21.904], [2.823, 9.059, 16.685], [1.961, 5.425, 18.33], [5.502, 5.515, 20.005], [9.568, 3.795, 19.769], [4.06, 2.035, 23.873], [1.862, 9.087, 18.451], [0.108, 0.282, 23.49], [4.114, 0.286, 21.909], [9.309, 2.035, 23.864], [2.698, 2.035, 22.393], [7.944, 5.532, 22.381], [9.307, 5.538, 23.86], [6.504, 9.028, 23.909], [2.944, 5.326, 20.186], [1.251, 2.033, 23.917], [5.359, 0.279, 23.494], [4.111, 3.782, 21.909], [0.407, 0.396, 17.988], [0.258, 2.066, 20.002], [6.83, 3.78, 22.102], [4.464, 7.27, 19.801], [5.358, 7.28, 23.487], [9.774, 6.237, 15.605], [5.358, 3.781, 23.495], [7.946, 2.032, 22.386], [8.206, 5.474, 20.237], [2.918, 9.227, 20.247], [1.581, 3.783, 22.103], [2.987, 3.559, 18.249], [5.535, 2.007, 19.839], [9.358, 7.282, 21.898], [6.831, 0.281, 22.099], [8.309, 7.12, 18.232], [5.603, 0.253, 18.042], [6.735, 2.042, 18.144], [0.106, 3.783, 23.492], [4.405, 0.265, 19.849], [2.694, 5.535, 22.387], [1.25, 5.535, 23.911], [9.362, 0.287, 21.902], [0.178, 8.911, 19.613], [4.109, 7.28, 21.903], [6.503, 2.029, 23.913], [9.52, 0.321, 19.757], [8.245, 2.016, 20.24], [2.947, 2.053, 20.29], [1.629, 2.068, 18.564], [5.474, 9.022, 19.938], [2.98, 0.46, 18.361], [2.824, 7.297, 18.692], [7.762, 10.172, 15.805], [0.106, 7.282, 23.484], [8.233, 9.104, 20.197], [1.577, 7.283, 22.092], [4.061, 9.031, 23.859], [7.944, 9.032, 22.379], [6.876, 5.569, 18.408], [0.416, 3.764, 17.952], [6.828, 7.282, 22.092], [1.252, 9.03, 23.909], [9.546, 7.227, 19.783], [9.31, 9.033, 23.854], [4.059, 5.535, 23.864], [3.299, 5.572, 16.716], [4.901, 9.213, 15.031], [1.439, 7.277, 14.985], [9.066, 4.282, 16.303], [4.908, 4.212, 15.928], [2.55, 1.901, 14.442], [3.52, 7.356, 15.517], [5.924, 2.106, 16.137], [3.606, 0.734, 14.114], [0.266, 7.334, 15.961], [6.985, 5.084, 16.368], [7.484, 1.332, 14.32], [3.2, 5.91, 11.822], [8.32, 0.494, 18.133], [7.016, 8.999, 18.23], [5.594, 3.84, 18.132], [4.096, 0.294, 16.428], [10.214, 8.767, 16.066], [3.298, 3.194, 14.418], [0.748, 7.056, 17.447], [2.068, 1.517, 15.848], [5.641, 7.194, 18.051], [0.244, 5.6, 19.708]]}, "structure_after_r2SCAN": {"cell_angstrom": [10.5, 10.5, 29.0], "elements": "O O Si O O O O Si Si O O Si O O O Si O O Si Si Si O O Si O O O Si O O Si Si O O O O O Si Si O O O Si Si O O Si O O Si O O O O O O O O O Si O Si Si O O O O Si Si O O Si Hf O O O Hf Hf O O O Hf O Hf O Hf Hf O O Hf Hf O O O O Hf O O O O Hf Hf O Hf Hf O O O O O O O O O Hf Hf Hf Hf O O O O O Hf O O Hf O O O O Hf O O O Hf Hf O O O Hf O O O O O Tb Tb P Tb O O P O Tb O O Tb O Tb O O O O O O", "tags": "1000101110101100011011011111001100111011010100010001010111100101000010001122121211112122222221222112121221121122111212221221111111121222112212211111111111111111111111", "positions_angstrom": [[9.707, 2.9, 10.211], [0.514, 7.755, 7.882], [7.578, 5.099, 5.92], [5.448, 2.96, 7.274], [10.196, 0.541, 11.175], [6.96, 9.418, 5.703], [8.34, 7.505, 11.227], [8.547, 3.512, 11.209], [2.589, 0.582, 9.269], [1.35, 4.02, 5.336], [1.353, 9.603, 12.529], [0.034, 3.964, 6.32], [1.283, 1.515, 9.315], [3.901, 8.866, 12.522], [3.249, 5.728, 5.566], [6.077, 6.374, 8.174], [7.47, 6.648, 5.346], [9.726, 6.243, 9.452], [10.249, 1.44, 9.836], [3.808, 7.034, 6.33], [5.815, 3.341, 10.615], [8.102, 2.599, 12.419], [5.039, 7.69, 5.501], [6.757, 7.6, 10.86], [0.556, 6.579, 11.641], [6.47, 9.225, 10.227], [7.294, 3.72, 10.153], [4.784, 5.742, 12.394], [6.71, 7.757, 7.607], [0.316, 5.029, 7.512], [6.332, 0.211, 9.641], [2.648, 9.308, 11.633], [4.504, 6.445, 7.704], [2.979, 3.756, 7.407], [1.402, 1.662, 13.003], [3.056, 0.114, 10.737], [9.004, 4.988, 11.697], [4.164, 3.02, 8.231], [9.538, 6.362, 11.056], [9.784, 0.206, 13.801], [4.05, 3.232, 5.083], [1.856, 5.927, 9.43], [5.555, 2.891, 5.668], [0.37, 0.377, 12.671], [9.461, 0.794, 8.514], [3.743, 1.508, 8.64], [9.966, 0.881, 6.985], [5.95, 1.563, 10.389], [0.534, 10.145, 6.672], [2.902, 4.169, 5.816], [2.411, 9.718, 8.411], [6.337, 6.502, 9.728], [6.595, 4.036, 5.156], [4.674, 5.801, 13.977], [0.008, 2.388, 6.708], [6.078, -0.007, 12.72], [5.785, 7.035, 12.012], [5.428, 4.258, 11.909], [2.373, 8.107, 10.617], [0.559, 6.25, 8.522], [9.084, 4.483, 5.754], [4.801, 9.895, 13.402], [1.488, 8.949, 7.326], [4.642, 3.752, 9.575], [8.576, 0.774, 6.174], [6.12, 1.372, 5.493], [6.996, 5.216, 7.455], [7.029, 0.372, 6.429], [2.041, 6.558, 10.929], [2.605, 8.134, 6.44], [6.599, 0.377, 8.053], [6.583, 7.89, 5.983], [9.553, 0.125, 15.896], [8.988, 2.068, 15.495], [6.5, 5.469, 23.465], [1.581, 0.221, 21.659], [4.365, 3.685, 19.382], [2.692, 8.968, 21.941], [8.285, 3.716, 17.874], [9.358, 3.72, 21.461], [2.725, 9.214, 16.172], [1.963, 5.303, 17.856], [5.478, 5.492, 19.472], [9.66, 3.812, 19.372], [4.058, 1.971, 23.429], [1.896, 9.144, 17.948], [0.106, 0.218, 23.046], [4.111, 0.222, 21.465], [9.307, 1.971, 23.42], [2.695, 1.971, 21.95], [7.942, 5.469, 21.937], [9.305, 5.474, 23.416], [6.502, 8.964, 23.466], [2.972, 5.367, 19.703], [1.249, 1.969, 23.473], [5.357, 0.216, 23.05], [4.109, 3.718, 21.466], [0.489, 0.343, 17.559], [0.214, 1.983, 19.589], [6.828, 3.717, 21.658], [4.367, 7.223, 19.284], [5.355, 7.216, 23.044], [9.702, 6.243, 14.966], [5.356, 3.717, 23.051], [7.944, 1.968, 21.943], [8.195, 5.427, 19.788], [2.963, 9.075, 19.773], [1.578, 3.719, 21.66], [3.036, 3.44, 17.872], [5.547, 1.963, 19.688], [9.356, 7.218, 21.454], [6.828, 0.218, 21.656], [8.243, 7.047, 17.775], [5.71, 0.407, 17.691], [6.956, 2.006, 18.207], [0.103, 3.719, 23.049], [4.462, 0.195, 19.444], [2.692, 5.471, 21.943], [1.248, 5.472, 23.467], [9.36, 0.223, 21.458], [0.204, 8.815, 19.104], [4.106, 7.216, 21.459], [6.501, 1.965, 23.47], [9.612, 0.134, 19.361], [8.195, 1.96, 19.832], [2.932, 1.996, 19.884], [1.65, 2.013, 18.206], [5.474, 8.93, 19.354], [3.037, 0.423, 17.99], [2.837, 7.286, 17.953], [7.762, 9.993, 15.57], [0.103, 7.218, 23.041], [8.27, 9.008, 19.75], [1.575, 7.219, 21.649], [4.058, 8.967, 23.416], [7.942, 8.968, 21.935], [6.86, 5.507, 17.925], [0.477, 3.701, 17.582], [6.826, 7.218, 21.648], [1.25, 8.966, 23.466], [9.515, 7.149, 19.318], [9.307, 8.97, 23.411], [4.057, 5.472, 23.421], [3.259, 5.326, 16.321], [5.015, 9.242, 14.856], [1.552, 7.127, 14.805], [9.099, 4.222, 15.856], [4.917, 4.069, 15.448], [2.643, 1.872, 13.958], [3.67, 7.33, 15.542], [5.676, 1.993, 15.209], [3.619, 0.638, 13.668], [0.253, 7.166, 15.583], [7.009, 4.935, 15.94], [7.366, 1.218, 14.032], [3.306, 5.89, 11.669], [8.41, 0.418, 17.798], [7.002, 8.954, 17.591], [5.691, 3.61, 17.748], [4.168, 0.444, 16.044], [10.314, 8.641, 15.876], [3.324, 3.166, 13.713], [0.492, 6.601, 17.051], [2.253, 1.662, 15.423], [5.54, 7.105, 17.431], [0.256, 5.536, 19.405]]}, "notes_on_the_results": {"known_limit": "Where our DFT code holds a lanthanide's 4f shell in the core, it uses pslibrary's PAW files with an added f projector. That projector was set by agreement with VASP, so a repeat in VASP isn't wholly independent. "}, "run_times": ["melt and quench of 2 cells with the learned potential PET-MAD, 64 runs (166 atoms): 2,420 to 5,360 s each on 4 vCPUs (AMD EPYC, Intel Xeon).", "r²SCAN relaxation in our DFT code, 128 runs (166 atoms): 146 to 1,028 s each on 16 vCPUs (AMD EPYC, Intel Xeon).", "HSE06 single point in our DFT code, 4 runs (166 atoms): 544 to 955 s each on 16 vCPUs (AMD EPYC, Intel Xeon)."]}